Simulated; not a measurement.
{"formula": "CaSn2P2", "space_group": "R-3m", "property": "electric field gradients and quadrupole couplings", "method": {"name": "r²SCAN+rVV10", "program": "dft", "known_error": "In our tests on 74 crystals, 83 quadrupole couplings of various elements lay typically 10% from the measured ones, and within 25% four times in five, though small ones can be far off."}, "notes": ["The gradients are for atoms at rest. Vzz is the tensor's principal value of largest size. A coupling is the size of eQVzz/h, for the isotope's tabulated quadrupole moment Q (Stone, IAEA, INDC(NDS)-0833, 2021).", "Spin–orbit coupling is left out, which can move the gradients at and beside Sn. In our tests it moved some heavy elements' by next to nothing, and Bi's in Bi₂Se₃ by over half."], "caution": "Some of these results are doubtful; see the notes after them.", "structure": {"cell": {"a": 4.042, "c": 25.676}, "sites": [["Ca", "3a", 0, 0, 0], ["Sn", "6c", 0, 0, 0.212], ["P", "6c", 0, 0, 0.4027]], "relaxed_in": "r²SCAN+rVV10", "starting_structure": "a calculated one from the Alexandria database"}, "values": {"sites": {"Ca": {"Vzz_1e21_V_per_m2": 0.36, "asymmetry": 0.0, "Vzz_axis": "along c", "isotope": "43Ca", "quadrupole_coupling_size_MHz": 0.354, "highest_NQR_line_MHz": 0.076}, "Sn": {"Vzz_1e21_V_per_m2": -7.6, "asymmetry": 0.0}, "P": {"Vzz_1e21_V_per_m2": -2.52, "asymmetry": 0.0}}}, "ground_state": {"method": "r²SCAN+rVV10", "program": "dft", "energy_above_hull_meV_per_atom": 0, "magnetic_order": "none"}, "notes_on_the_results": {"notes": ["At Sn and P, a coarser mesh of k-points may change the gradient by up to a quarter, or by 0.04 × 10²¹ V/m² where it is small."]}, "run_times": {"this_property": ["r²SCAN+rVV10 single point with electric field gradients, 2 runs (5 atoms): 7 s (2,000 k-points) and 10 s (3,200 k-points) on 16 vCPUs (AMD EPYC)."]}}